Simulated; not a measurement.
{"step": "SiBr* → Br* + Si*", "face": "Mo(110)", "about": "Part of a network of reactions for the thermal atomic layer deposition of Mo on itself. The slab was cut from the crystal at rev-vdW-DF2's lattice (a = 3.149 Å), and is 6.7 Å thick, with its lowest 50% of atoms held. In rev-vdW-DF2's tests of this slab with Cl, CO and an adatom, a finer k-mesh than the energies' moved an energy of adsorption by up to 0.03 eV (1.5%), a wider cell (where the site was the same) by 0.02 eV (0.8%), and more held layers by 0.02 eV (0.9%), where the percentages are of those energies' mean size. ", "method": "Plane-wave PAW DFT in our DFT code. rev-vdW-DF2 made the structures and vibrations, from starts that learned potentials proposed, and r²SCAN+rVV10, optB88-vdW and RPBE are single points on those structures. optB88-vdW is close kin to rev-vdW-DF2, so their agreement shows little, and RPBE has no dispersion, so it binds large fragments too weakly. A star marks what is adsorbed. Each fragment is alone in its cell on a clean face, where a film that grows is crowded and rough. Energies are electronic, with no zero-point energy unless they say so. The slab is Mo64, with its lowest 32 atoms held, in a cell of 1.12 nm² by 25 Å, with a dipole correction. Its k-mesh is 2×2 shifted for structures and 3×3 for energies, which are extrapolated from a Gaussian smearing of 0.2 eV. Each energy had a search for lower electronic states. rev-vdW-DF2's also tested for a magnet, and the other methods have spin only where it found one. Wavenumbers are with the slab held still, so by the reduced mass the stretch of a bond to one of its atoms is too low, by up to about half where that atom is much the lighter. Reactants and products are each at their lowest found, and apart, from runs that aren't among those timed here. Atoms count as bonded within 1.22 times the sum of their covalent radii plus 0.1 Å, and hollows of different stacking aren't told apart.", "search": "The learned potential PET-MAD began 18 scans and 40 guesses with the bonds half made, and refined the lowest, which it also tried at 24 other places. Another learned potential climbed from 32 copies of the lowest tops. DFT tried 2 of the lowest paths, and a lower one may exist. Moves between sites and conformers are taken to be faster than the step. One calculator jumped between all these structures, which is the likely cause of any warning on its trajectory's energy.", "known_errors": ["Against 15 barriers of small molecules on Ru, Rh, Ir and NiAl, derived from measurements (three are those of functionals that match molecular beams, one of them RPBE), the mean absolute error was 0.41 eV (46% of the mean size) in rev-vdW-DF2, 0.50 (55%) in r²SCAN+rVV10, 0.35 (39%) in optB88-vdW and 0.16 (18%) in RPBE. On average rev-vdW-DF2 put the 7 from the gas 0.56 eV (77%) too low, the 5 splittings on the surface 0.29 eV (31%) too low and the 3 recombinations 0.28 eV (22%) too high. In rev-vdW-DF2, 29 differences between them of over 0.2 eV (0.87 on average) were 58% off, and 86% had the right sign. So rev-vdW-DF2 missed our pass mark (0.2 eV and 25%, with differences under 50% off and 85% right in sign). RPBE met it. Trends between faces are barely tested. No measured case had a halogen, a precursor or a large ligand, or was on Mo or a silicide.", "A random 162 steps were searched again on PET-MAD alone, about three times as hard and from another seed. In rev-vdW-DF2 its top was over 0.1 eV lower (about 14% of a typical barrier) in 24, and that much higher in 11. Only 10 of the lower ones were converged saddles that lead to the products, and those were at most 0.5 eV lower.", "As a test of the program alone, VASP made r²SCAN+rVV10 single points on the same structures for 1099 steps of smaller fragments without spin. Its barriers differed from our DFT code's by a mean 0.004 eV (0.6% of their mean size), and by at most 0.03."], "outcome": "The top is a saddle that was converged on DFT's forces, with a negative curvature along its mode. DFT relaxations from its two sides gave the structures before and after it. Those could stop at 0.05 eV/Å, so either may be a shelf and no true minimum. The saddle's mode hardly changes the reacting Si–Br distance, so it's mainly another motion, such as a turn, a slide or an approach to the slab.", "top_above_the_reactants_eV": {"rev-vdW-DF2": 0.25, "r²SCAN+rVV10": 0.28, "optB88-vdW": 0.25, "RPBE": 0.38, "range": "0.13 eV, 45% of their mean size (0.03 eV without RPBE)"}, "reaction_energy_eV": {"rev-vdW-DF2": -1.03, "r²SCAN+rVV10": -1.09, "optB88-vdW": -1.01, "RPBE": -0.66, "range": "0.43 eV, 45% of their mean size (0.08 eV without RPBE)", "signs": "agree"}, "rates": {"about": "By transition-state theory, at kT/h over the highest in free energy of the top and the two sides, with no tunnelling, diffusion or count of equivalent paths. Where two fragments meet, a constant is per site, and is to be multiplied by both coverages. The adsorbate's atoms vibrate harmonically on a rigid slab, with imaginary modes and those under 50 cm⁻¹ raised to that, which understates the entropy of what is loosely bound.", "°C": [200, 300, 400], "forward": {"rev-vdW-DF2_zero_point_change_to_the_top_eV": -0.01, "rev-vdW-DF2_prefactor_over_the_top_at_300_°C_per_s": "1.6e+12", "log10_rate_constant_per_s": {"rev-vdW-DF2": [9.6, 10.1, 10.4], "r²SCAN+rVV10": [9.3, 9.8, 10.2], "optB88-vdW": [9.6, 10.1, 10.4], "RPBE": [8.3, 9.0, 9.4], "range": [1.3, 1.1, 1.0], "range_without_RPBE": [0.3, 0.3, 0.2]}}, "backward": {"rev-vdW-DF2_zero_point_change_to_the_top_eV": 0.0, "rev-vdW-DF2_prefactor_over_the_top_at_300_°C_per_s": "3.7e+12", "log10_rate_constant_per_s": {"rev-vdW-DF2": [-1.0, 1.4, 3.0], "r²SCAN+rVV10": [-2.0, 0.6, 2.4], "optB88-vdW": [-0.8, 1.6, 3.2], "RPBE": [1.5, 3.5, 4.8], "range": [3.5, 2.9, 2.4], "range_without_RPBE": [1.2, 1.0, 0.8]}}}, "in_rev-vdW-DF2": {"apart": {"SiBr*": "Si to 4 Mo", "Br*": "Br to 3 Mo", "Si*": "Si to 4 Mo"}, "along_the_path": {"before": {"eV_against_the_top_on_the_structures_mesh": -0.28, "parting_Si1–Br2_Å": 2.24, "bonded": "Si to 4 Mo"}, "top": {"eV_against_the_top_on_the_structures_mesh": 0.0, "parting_Si1–Br2_Å": 2.32, "bonded": "Si to 4 Mo"}, "after": {"eV_against_the_top_on_the_structures_mesh": -1.3, "parting_Si1–Br2_Å": 4.01, "bonded": "Si to 4 Mo; Br to 3 Mo"}}, "at_the_top": {"bonds_to_the_slab_Å": {"Si1–Mo(s)": [2.45, 2.45, 2.7, 2.85]}, "own_bonds_Å": {"Si1–Br2": 2.32}, "bader_charge_e": -0.43, "bader_charges_e": {"Si1": 0.16, "Br2": -0.59}, "work_function_eV": {"clean": 4.84, "with_it": 4.99}, "d_band_centre_of_the_bonded_atoms_when_clean_eV": -0.21, "largest_move_of_a_slab_atom_Å": 0.11, "wavenumbers_cm-1": "43i 36 92 241 242 394", "structure_Å": "Si1 0.00 0.00 1.76; Br2 -1.39 0.99 3.34; Mo(s) -0.87 -1.42 -0.03; Mo(s) -1.73 1.23 0.09; Mo(s) 1.90 -1.34 0.11; Mo(s) 1.05 1.30 -0.03"}}, "run_times": ["a search for a fragment's poses with the learned potential PET-MAD (66 atoms): 83 s on 16 vCPUs (AMD EPYC).", "a search for a step's saddles with the learned potential PET-MAD (66 atoms): 570 s on 16 vCPUs (AMD EPYC).", "rev-vdW-DF2 search for a saddle and its ends in our DFT code, with the learned potential PET-MAD choosing the steps (66 atoms): 522 s on 16 vCPUs (AMD EPYC).", "rev-vdW-DF2 relaxation of a slab in our DFT code (64 atoms): 29 s on 16 vCPUs (AMD EPYC).", "rev-vdW-DF2 single point on a slab in our DFT code, with a search for lower electronic states, 3 runs (64 to 66 atoms): 20 to 281 s each on 16 vCPUs (AMD EPYC).", "r²SCAN+rVV10 single point on a slab in our DFT code, with a search for lower electronic states, 2 runs (64 to 66 atoms): 166 to 215 s each on 16 vCPUs (AMD EPYC, Intel Xeon).", "optB88-vdW single point on a slab in our DFT code, with a search for lower electronic states, 2 runs (64 to 66 atoms): 41 to 86 s each on 16 vCPUs (AMD EPYC, Intel Xeon).", "RPBE single point on a slab in our DFT code, with a search for lower electronic states, 2 runs (64 to 66 atoms): 40 to 45 s each on 16 vCPUs (AMD EPYC).", "searches for saddles and their ends with a learned potential, and not DFT (66 atoms): 12 s on one shared H100.", "rev-vdW-DF2 force constants of an adsorbate by finite differences in our DFT code (66 atoms): 151 s on 16 vCPUs (AMD EPYC)."]}